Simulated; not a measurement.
{"formula": "Mg3Rh3Ga2", "space_group": "Immm", "property": "relaxed structure and formation energy", "method": {"name": "r²SCAN", "program": "dft", "known_error": "On alloys and other crystals with few anions or none in our tests, it missed measured formation enthalpies by 0.05 eV per atom and volumes by 1.5% on average. Its competing phases and elements may have used any of our builds. Put on one zero, their energies agreed within 0.13 meV per atom in nine of ten, but about one magnetic run in fifty ended in another state."}, "notes": ["A learned potential took the relaxation's first steps, and DFT finished it. No distortion of lower symmetry was looked for, except any that an order of spins or orbitals brings, so the crystal may be unstable against one.", "The hull is built from a list of measured and predicted phases of these elements, in the same method. Most of those were relaxed by a learned potential and then loosely by DFT, which in a few left the potential's cell as it was.", "In our tests the cohesive energies of 22 transition metals missed by 0.4 eV per atom on average, and a compound carries its elements' errors in proportion.", "The states at the Fermi level are averaged over about 0.1 eV.", "A label such as Mg1 counts that element's sites, in the structure's order.", "The formation energy is relative to hcp Mg, fcc Rh and α-Ga.", "Our list of phases has no other structure of this formula, so none was compared."], "values": {"formation_energy_eV_per_atom": -0.535, "energy_above_hull_meV_per_atom": 90, "cohesive_energy_eV_per_atom": 3.93, "band_gap_eV": 0.0, "states_at_fermi_level_per_eV_per_atom": 0.21, "unenhanced_sommerfeld_coefficient_mJ_per_K2_per_mol_of_atoms": 0.5, "density_g_per_cm3": 7.21, "volume_Å3_per_atom": 15.0, "magnetic_order": "none", "dimensions_of_bonding": 3, "is_polar": false, "nearest_neighbours_Å": {"Rh–Ga": 2.51, "Mg–Rh": 2.63}, "neighbours": {"Mg1": "8 Rh (4 at 2.68 and 4 at 2.95 Å) and 4 Mg at 2.90 Å", "Mg2": "6 Rh (2 at 2.63 and 4 at 2.71 Å), 4 Ga (2 at 2.80 and 2 at 3.08 Å) and 2 Mg at 2.90 Å", "Rh1": "8 Mg (4 at 2.63 and 4 at 2.68 Å) and 4 Rh at 3.20 Å", "Rh2": "4 Ga (2 at 2.51 and 2 at 2.78 Å), 6 Mg (4 at 2.71 and 2 at 2.95 Å) and 2 Rh at 3.20 Å", "Ga": "4 Rh (2 at 2.51 and 2 at 2.78 Å), 4 Ga at 2.68 Å and 4 Mg (2 at 2.80 and 2 at 3.08 Å)"}, "lowest_mixture_of_other_formulas": [{"formula": "Mg8Rh5Ga4", "space_group": "C2/m", "share_of_atoms": 0.386, "formation_energy_eV_per_atom": -0.543, "structure_is_from": "our own calculations"}, {"formula": "MgRh3Ga2", "space_group": "P-3m1", "share_of_atoms": 0.341, "formation_energy_eV_per_atom": -0.778, "structure_is_by_analogy": true}, {"formula": "Mg3Rh2Ga", "space_group": "Fd-3m", "share_of_atoms": 0.273, "formation_energy_eV_per_atom": -0.551, "structure_is_by_analogy": true}], "energy_above_that_mixture_meV_per_atom": 90}, "structure": {"cell": {"a": 3.363, "b": 4.171, "c": 17.114}, "sites": [["Mg", "2a", 0, 0, 0], ["Mg", "4j", 0.5, 0, 0.3818], ["Rh", "2c", 0.5, 0.5, 0], ["Rh", "4j", 0.5, 0, 0.1417], ["Ga", "4i", 0, 0, 0.2509]], "relaxed_in": "r²SCAN", "before_relaxation": {"source": "a calculated one from the Alexandria database", "space_group": "Immm", "cell": {"a": 3.381, "b": 4.226, "c": 17.266}, "sites": [["Mg", "2a", 0, 0, 0], ["Mg", "4j", 0.5, 0, 0.3823], ["Rh", "2c", 0.5, 0.5, 0], ["Rh", "4j", 0.5, 0, 0.1414], ["Ga", "4i", 0, 0, 0.2516]]}}, "notes_on_the_results": {"notes": ["No lower state came from starting with parallel spins."]}, "run_times": {"relaxation_and_ground_state": ["The learned potential PET-MAD, first guess at the structure, which DFT may not use (8 atoms): 9 s on 4 vCPUs (Intel Xeon).", "r²SCAN single point, 5 runs (8 atoms): from 8 s (80 k-points, spin-polarised) to 16 s (972 k-points) on 4 vCPUs (AMD EPYC), summing to 60 s.", "r²SCAN relaxation (8 atoms, 400 k-points, 6 steps): 11 s on 16 vCPUs (AMD EPYC).", "r²SCAN single point with band energies (8 atoms, 400 k-points, bands at 296 k-points): 9 s on 16 vCPUs (AMD EPYC).", "Together these used 9.9 vCPU-minutes."]}}